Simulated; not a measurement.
{"formula": "Co3Ir", "space_group": "P-6m2", "property": "optical response and colour of a metal", "method": {"name": "r²SCAN", "program": "dft", "known_error": "In our tests on 21 metals, its reflectance near 633 nm missed the measured one by 4 percentage points in the median, but by 19 to 28 in copper, TiN and AuAl₂, and in an earlier test by 38 in VN."}, "notes": ["The spectrum is that of independent particles, without local fields or spin–orbit coupling. The free electrons' damping isn't calculated, but taken as 0.1 eV. The transitions between bands are smeared by 0.1 eV, and their lifetimes, which would smooth peaks and dips, are left out.", "A reflectance is a flat surface's at normal incidence, and the colour is that of its mirror reflection in daylight. They and ε are means over polarisations. The film is free-standing and has that mean ε, and the sunlight is AM1.5G. The sphere is far smaller than the wavelength, and a value for a range is a mean over photon energy.", "These are the figures of the magnetic order that is given, and can change much with that order. The plasma energy and colour can be far off if the moments are false.", "The lowest plasmon is taken as the first energy at which ε₁ rises through zero with an ε₂ under 2, or under 5 if that zero is sharp. The strongest peak of energy loss can lie far higher. Over 8 eV ε₁ often grazes zero, so the plasmon can be many eV wide, and another zero could have counted. Its energy hasn't been tested against measurement.", "The remaining notes are on the crystal's structure and ground state.", "r²SCAN puts the magnetic metals Cr, Fe and Co too low in energy beside many of their compounds, so one that has been made can seem unstable, most of all where that element is among its competing phases.", "r²SCAN can give a metal moments that are too large, or that the real one lacks, and can choose the wrong order."], "caution": "The crystal's structure or ground state is in some doubt; see the notes after the results.", "values": {"unscreened_plasma_energy_of_free_electrons_eV": 6.28, "least_unscreened_plasma_energy_over_polarisations_eV": 5.52, "polarisation_of_plasmon_and_onset": "across c", "lowest_plasmon_eV": 23.72, "interband_onset_eV": null, "reflectance_percent": {"450 nm": 67, "550 nm": 68, "633 nm": 70, "650 nm": 69}, "permittivity_at_633_nm": {"ε1": -12, "ε2": 41}, "interband_ε2": {"0.5 eV": 47, "0.75 eV": 44, "1 eV": 29, "1.25 eV": 38, "1.5 eV": 50, "2 eV": 39, "3 eV": 17, "5 eV": 5.7}, "plasmonic_quality_−ε1/ε2_at_633_nm": 0.28, "colour_CIELAB": {"L*": 86, "a*": 1, "b*": 1, "C*": 2}, "sunlight_absorbed_by_an_opaque_piece_percent": 31, "daylight_through_a_10_nm_film_percent": 12, "width_of_hyperbolic_range_eV": 0.0, "absorption_of_a_small_sphere_in_water_um2_per_um3": {"400 to 700 nm": 9.5, "700 to 1350 nm": 3.2}, "mean_interband_ε2_from_800_to_2500_nm": 40}, "structure": {"cell": {"a": 2.603, "c": 8.131}, "sites": [["Co", "1a", 0, 0, 0], ["Co", "2h", "1/3", "2/3", 0.2384], ["Ir", "1b", 0, 0, 0.5]], "relaxed_in": "r²SCAN", "starting_structure": "a calculated one from the Materials Project"}, "ground_state": {"method": "r²SCAN", "program": "dft", "energy_above_hull_meV_per_atom": 63, "magnetic_order": "ferromagnetic"}, "notes_on_the_results": {"notes": ["The free electrons' plasma energy is 6.28 eV (6.6 across c and 5.5 along c). The plasmon is given for light polarised across c, where the crystal conducts best. That polarisation's ε₁ first rises through zero at 1.11 eV, but with an ε₂ of 29 that is too damped to count as a plasmon. The lowest zero that is sharp, or has little loss, is the plasmon at 23.72 eV.", "Up to 8 eV, the mean ε₂ of the transitions between bands has a local peak of 50 at 1.5 eV. For light polarised across c, the ε₂ of the transitions between bands is already over 1 at 0.3 eV, the lowest energy that is looked at, so no onset is given. A clear window, in which it stays under 1 just above the plasmon, is looked for only where the plasmon lies under 5 eV.", "The absorption of a small sphere of it in water has no strong, clear peak between 0.5 and 5 eV, but rises to 87 μm² per μm³ by 5 eV. The sphere's plasmon needs ε₁ near −3.5 and a small ε₂.", "From 1.35 eV to 1.57 eV, ε₁ is negative for one polarisation and positive for another. But to count as hyperbolic it has to be larger in size than ε₂ in both, and no such range is 0.05 eV wide. Within that stretch it comes nearest at 1.50 eV, where ε is 4.7 + 52i across c and −4.5 + 49i along c.", "The remaining notes are on the crystal's structure and ground state.", "Another structure of this formula, one built by analogy with a form of Mn₃Ir, in space group P6_3/mmc, lies 47 meV per atom below the crystal."]}, "run_times": {"this_property": ["r²SCAN single point with independent-particle optics (4 atoms, 5,000 k-points, 76 bands, k·p interpolation between the k-points, spin-polarised): 7.9 min on 4 vCPUs (Intel Xeon)."]}}